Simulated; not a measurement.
{"formula": "Nb2FeNi3", "space_group": "P6_3/mmc", "property": "relaxed structure and formation energy", "method": {"name": "r²SCAN", "program": "dft", "known_error": "On magnetic metals in our tests, it missed measured formation enthalpies by 0.08 eV per atom and volumes by 2% on average."}, "notes": ["A learned potential took the relaxation's first steps, and DFT finished it. No distortion of lower symmetry was looked for, except any that an order of spins or orbitals brings, so the crystal may be unstable against one.", "The hull is built from a list of measured and predicted phases of these elements, in the same method. Most of those were relaxed by a learned potential and then loosely by DFT, which in a few left the potential's cell as it was.", "In our tests the cohesive energies of 22 transition metals missed by 0.4 eV per atom on average, and a compound carries its elements' errors in proportion.", "The states at the Fermi level are averaged over about 0.1 eV.", "The formation energy is relative to bcc Nb, ferromagnetic bcc Fe and ferromagnetic fcc Ni.", "Our list of phases has no other structure of this formula, so none was compared.", "r²SCAN puts the magnetic metals Cr, Fe and Co too low in energy beside many of their compounds, so one that has been made can seem unstable, most of all where that element is among its competing phases. In our tests, the formation energies of CoSb, Co₂P, Zr₂Co, HfCo₂, FeGe, FeSi and Cr₃Si lay about 0.1 to 0.2 eV per atom above measured ones, but those of Pt's alloys with Cr or Fe (CrPt₃, FePt, FePt₃ and Fe₃Pt) lay about as far below.", "r²SCAN can give a metal moments that are too large, or that the real one lacks, and can choose the wrong order."], "structure": {"cell": {"a": 4.848, "c": 7.699}, "sites": [["Nb", "4f", "1/3", "2/3", 0.0617], ["Fe", "2a", 0, 0, 0], ["Ni", "6h", 0.8296, 0.6592, 0.25]], "relaxed_in": "r²SCAN", "before_relaxation": {"source": "a calculated one from the Alexandria database", "space_group": "P6_3/mmc", "cell": {"a": 4.824, "c": 7.852}, "sites": [["Nb", "4f", "1/3", "2/3", 0.0621], ["Fe", "2a", 0, 0, 0], ["Ni", "6h", 0.8315, 0.663, 0.25]]}}, "values": {"formation_energy_eV_per_atom": -0.154, "energy_above_hull_meV_per_atom": 51, "cohesive_energy_eV_per_atom": 5.4, "band_gap_eV": 0.0, "states_at_fermi_level_per_eV_per_atom": 0.93, "unenhanced_sommerfeld_coefficient_mJ_per_K2_per_mol_of_atoms": 2.18, "density_g_per_cm3": 8.85, "volume_Å3_per_atom": 13.06, "magnetic_order": "ferromagnetic", "kind_of_order_is_decided_in_this_method": true, "net_moment_μB_per_formula_unit": 4.08, "dimensions_of_bonding": 3, "is_polar": false, "nearest_neighbours_Å": {"Ni–Ni": 2.37, "Fe–Ni": 2.4, "Nb–Ni": 2.76}, "neighbours": {"Nb": "9 Ni (3 at 2.76 and 6 at 2.82 Å), 3 Fe at 2.84 Å and 4 Nb (1 at 2.90 and 3 at 2.96 Å)", "Fe": "6 Ni at 2.40 Å and 6 Nb at 2.84 Å [icosahedron]", "Ni": "4 Ni (2 at 2.37 and 2 at 2.48 Å), 2 Fe at 2.40 Å and 6 Nb (2 at 2.76 and 4 at 2.82 Å) [icosahedron]"}, "shortest_distances_of_other_pairs_Å": {"Fe–Fe": 3.85}, "lowest_mixture_of_other_formulas": [{"formula": "Nb7Ni6", "space_group": "R-3m", "share_of_atoms": 0.443, "formation_energy_eV_per_atom": -0.21, "structure_is_from": "the Materials Project"}, {"formula": "NbNi3", "space_group": "Pmmn", "share_of_atoms": 0.379, "formation_energy_eV_per_atom": -0.281, "structure_is_from": "the Materials Project"}, {"formula": "Fe15Ni", "space_group": "Pm-3m", "share_of_atoms": 0.178, "formation_energy_eV_per_atom": -0.029, "structure_is_by_analogy": true}], "energy_above_that_mixture_meV_per_atom": 51}, "run_times": {"relaxation_and_ground_state": ["The learned potential PET-OMat, first guess at the structure, which DFT may not use (12 atoms): 15 s on 4 vCPUs (AMD EPYC).", "r²SCAN single point, 7 runs (12 atoms): from 14 s (320 k-points, light settings) to 6.7 min (320 k-points, spin-polarised, light settings) on 4 vCPUs, summing to 11 min.", "r²SCAN single point, 7 runs (spin-polarised): from 22 s (24 atoms, 160 k-points, light settings) to 2.1 min (24 atoms, 300 k-points) on 16 vCPUs, summing to 8.4 min.", "r²SCAN relaxation, 3 runs (spin-polarised): from 56 s (12 atoms, 320 k-points, 8 steps) to 4.3 min (24 atoms, 128 k-points, 6 steps) on 16 vCPUs (AMD EPYC), summing to 7.7 min.", "r²SCAN single point with band energies (12 atoms, 700 k-points, bands at 138 k-points, spin-polarised): 63 s on 16 vCPUs (AMD EPYC).", "Together these used 5.4 vCPU-hours."]}}